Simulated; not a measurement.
{"material": "amorphous B₆₆Ba₁₇Si₁₇ oxide", "nominal_atomic_percent": {"B": 26.4, "Ba": 6.8, "O": 60.0, "Si": 6.8}, "how_its_cells_were_made": "The learned potential PET-MAD-S 1.6 cooled 6 melts of about 99 atoms (starting temperature 2900 to 3700 K) at 78 to 100 K/ps, with its pressure corrected to DFT's, to 45% of their starting temperature, and then to 300 K in a few ps. VASP, in r²SCAN+rVV10 without spin, then relaxed each glass's atoms and volume at 0 K. Springs kept the hot anions from pairing. So fast a quench leaves more disorder than a real glass has, and the composition may really crystallise or unmix.", "cell": "Number 3 of 6. One cell's values scatter about the glass's.", "atoms_in_the_cell": {"B": 26, "Ba": 7, "O": 58, "Si": 6}, "structure": {"method": "A learned potential's quench, last relaxed in r²SCAN+rVV10 by our DFT code.", "cubic_cell_side_angstrom": 11.048, "positions_angstrom": {"B": [[4.45, 1.89, 1.87], [7.1, 9.82, 1.32], [2.86, 3.12, 6.12], [10.2, 5.25, 0.73], [5.11, 4.02, 5.43], [0.42, 9.95, 5.89], [10.24, 8.28, 7.03], [9.29, 10.26, 2.33], [7.54, 3.06, 9.6], [1.09, 7.36, 8.29], [2.72, 2.1, 0.1], [10.88, 0.28, 3.79], [2.12, 8.23, 6.24], [1.13, 3.85, 0.59], [5.84, 0.57, 8.13], [5.73, 1.59, 5.89], [0.56, 3.79, 5.96], [9.53, 3.24, 4.92], [0.97, 5.83, 10.29], [4.49, 7.93, 6.26], [6.91, 9.38, 8.29], [10.76, 5.23, 4.22], [3.83, 6.33, 0.78], [6.14, 6.15, 6.24], [7.9, 8.1, 6.28], [8.96, 1.79, 9.4]], "Ba": [[8.23, 7.02, 3.24], [8.04, 2.98, 2.13], [1.21, 10.99, 9.17], [7.05, 6.49, 10.71], [8.92, 0.65, 6.51], [1.03, 8.27, 2.79], [4.09, 4.14, 9.05]], "O": [[7.56, 9.24, 5.35], [3.52, 9.67, 1.91], [1.68, 4.72, 10.69], [10.63, 10.38, 4.77], [6.14, 4.82, 6.1], [6.36, 9.13, 9.52], [8.03, 10.68, 1.9], [3.27, 7.89, 5.62], [9.91, 0.95, 9.12], [3.82, 5.6, 1.96], [5.29, 0.49, 9.36], [8.71, 2.27, 4.59], [8.96, 5.41, 1.11], [6.21, 0.43, 5.31], [2.55, 2.04, 9.84], [10.65, 9.62, 7.07], [10.95, 4.13, 1.13], [3.97, 9.53, 10.37], [2.98, 1.96, 5.38], [9.73, 9.03, 2.39], [3.78, 1.49, 0.74], [2.96, 7.44, 0.8], [7.07, 8.5, 1.31], [6.63, 3.97, 9.77], [1.48, 9.52, 0.21], [0.71, 4.86, 5.13], [6.1, 10.6, 0.65], [1.1, 8.71, 5.48], [4.95, 3.14, 1.99], [1.62, 3.37, 6.72], [8.56, 2.57, 10.52], [10.84, 6.15, 10.87], [1.82, 2.76, 0.96], [5.12, 9.15, 6.3], [5.41, 1.52, 7.26], [1.39, 11.0, 6.26], [5.67, 2.7, 5.17], [7.6, 8.41, 7.69], [4.56, 6.03, 10.76], [10.09, 0.34, 2.7], [1.55, 6.53, 9.26], [4.74, 0.93, 2.8], [7.91, 2.23, 8.5], [3.04, 10.65, 4.25], [9.62, 4.4, 4.16], [0.91, 1.13, 3.94], [7.2, 6.91, 5.82], [6.8, 10.67, 7.76], [4.64, 4.63, 4.21], [10.83, 7.4, 7.92], [10.82, 6.3, 3.45], [5.01, 6.79, 6.79], [6.47, 5.2, 2.28], [10.42, 3.09, 6.01], [5.41, 9.6, 3.73], [2.06, 8.1, 7.62], [3.9, 3.92, 6.36], [9.32, 7.82, 6.17]], "Si": [[5.42, 10.22, 10.32], [2.1, 0.69, 4.98], [5.01, 4.68, 2.65], [4.2, 10.49, 3.1], [2.96, 9.04, 0.49], [6.09, 9.87, 5.19]]}}, "density": {"method": "The volume that VASP's r²SCAN+rVV10 gave after the learned potential's quench.", "known_error": "It was 4% from the measured density (root mean square) in 45 oxide glasses and dense films.", "g_per_cm3": 2.88}, "thermal_conductivity": {"method": "Calculated by the harmonic theory of Allen and Feldman, in r²SCAN+rVV10 without spin, by our plane-wave PAW DFT code. That relaxed the cell's atoms again at its volume, to 0.003 eV/Å, and found its force constants by perturbation theory, at 500 eV and Γ. They were interpolated to 4×4×4 wavevectors, with the long-ranged forces of the Born charges. A mode's diffusivity sums its couplings to the others by the heat flux, and we gave that sum's delta function a Gaussian's standard deviation of 1.8 meV, which is four spacings of the lower half of the modes. The modes have Bose–Einstein statistics, and the structure is frozen at every temperature. Anharmonicity, the long free paths of sound waves, any electrons' heat and a film's interfaces are left out.", "known_error": "It usually reads low, and it failed its check on films. For about 55 bulk oxide glasses at room temperature, it gave a median 0.8 of the measured value, and 0.65 to 1.1 for eight in ten. About a quarter of those were measured as diffusivities, which we multiplied by our own heat capacities. For 19 oxide and nitride films the median was 0.8 too, but that range was 0.5 to 1.6, and it predicted the changes between one laboratory's films no better than assuming none. In–Zn and In–Ga–Zn oxides read 0.45 to 0.75, and no oxide of Hf or Zr could be checked. Other temperatures are nearly unchecked, and the cold values can be much lower still, as Si₃N₄'s was at 100 K.", "at_300_k_w_per_m_k": 0.507, "along_x_y_and_z_at_300_k_w_per_m_k": [0.506, 0.552, 0.462], "by_temperature_w_per_m_k": {"100 K": 0.288, "150 K": 0.363, "200 K": 0.421, "250 K": 0.468, "300 K": 0.507, "400 K": 0.568, "500 K": 0.611, "600 K": 0.642}}, "dielectric_response": {"method": "Perturbation theory in r²SCAN+rVV10 by our DFT code, on a shifted 2×2×2 mesh, with the ions' part from the harmonic modes at Γ. One soft mode can dominate that part in a cell.", "known_error": "These weren't themselves checked against measurements. In 356 oxide cells both constants were a median 2% above those of a method in VASP, whose static constant erred by about 25% against measured oxides. That one was 1.6 to 1.8 times too high for five of nine films with much La or Zr, and only 0.4 to 0.6 of the four highest measured constants, those of Nb₂O₅, SrTa₂O₆, LaLuO₃ and a bismuth borate.", "electronic_dielectric_constant": 2.39, "static_dielectric_constant": 6.54, "mean_born_charges_e": {"B": 2.18, "Ba": 2.6, "O": -1.62, "Si": 3.21}}, "run_times": ["r²SCAN+rVV10 relaxation, perturbation theory with a field and Allen–Feldman sums in our DFT code (97 atoms): 416 s on 16 vCPUs (AMD EPYC)."]}